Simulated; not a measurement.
{"title": "Sb dissolved in hexagonal VN", "series": ["Guests in hexagonal VN, between the sites", "Guests in hexagonal VN, on the N site", "Guests in hexagonal VN, on the V site", "Sb in conducting nitrides, between the sites", "Sb in conducting nitrides, on a metal's site", "Sb in conducting nitrides, on a non-metal's site"], "method": "Plane-wave PAW DFT in our DFT code, in a neutral periodic cell of the ideal crystal, of fixed size, at 0 K, with no zero-point energy or spin–orbit coupling. The learned potential PET-OMat-S 1.0 proposed starting structures, and gives none of the values. r²SCAN relaxed them with quicker settings: a 2×2×2 k-mesh, a smearing of 0.2 eV, coarser grids, larger cores for a host's late metals, and plane waves that fade out around 390 eV. r²SCAN's energies are single points at those structures, on a 6×6×6 mesh (interpolated from a coarser one) with that cutoff at 510 eV and a search for lower electronic and magnetic states, and are extrapolated from a smearing of 0.1 eV to none. PBEsol, RPBE and optB86b-vdW gave single points on the coarse mesh, with spin only where r²SCAN has moments and with those structures stretched to each one's own lattice, and take r²SCAN's correction for the mesh. As a second code, VASP repeated r²SCAN's single points on the coarse mesh, at 600 eV and with its own PAW datasets, and takes the same correction. It's left out where its run seems to have lost the guest's moment, or didn't converge.", "definitions": "A solution energy is that of putting one guest atom in the crystal, and is positive where that costs energy. The guest comes from rhombohedral Sb. A removed host atom goes to a reservoir at either of two limits. Each is where the host meets that pure element (body-centred cubic V; N₂ gas) or, if that comes first, where the other element's vacancies cost nothing. Each method has its own limits, which are named as in r²SCAN. These are outer bounds, which ignore antisites, the host's other compounds and any that the guest would form. A relaxation volume is by how much the defect would swell the crystal at a fixed shape (which the bulk modulus also assumes), from the cell's pressure. The strain energy is roughly what that swelling would take off the solution energy, and hasn't been taken off. A route's highest saddle includes the making of any vacancy, and so is its activation energy in equilibrium, along its easiest direction. Routes and sites that aren't listed aren't compared, and may be lower.", "known_errors": "These solution energies haven't been checked against measurements. Interstitials' barriers in compounds haven't been checked against measurements. In compounds, activation energies were on average 51% off the measured ones, and 9 of 10 were too high. That misses our mark for the values. In tests, a final mesh 1.6 times as dense moved 9 solution energies by 0.03 eV on average (0.9% of their size, and 0.06 eV at most). Cells of twice the size moved 15 solution energies by 0.05 eV on average (1.4% of their size, and 0.19 eV at most). VASP in our DFT code's place moved 9 solution energies by 0.01 eV on average (0.3% of their size, and 0.03 eV at most).", "doubts": ["Some of these results are doubtful; see the notes after them."], "host": {"name": "hexagonal VN", "structure": "WC type", "space_group": "P-6m2 (187)", "r²SCAN lattice constants, Å": [2.728, 2.728, 2.633], "r²SCAN bulk modulus, GPa": 359, "supercell": "128 sites, at least 10.53 Å from their images", "formation energy, eV per atom": {"r²SCAN": -1.35, "PBEsol": -1.38, "RPBE": -0.97, "optB86b-vdW": -1.37, "r²SCAN in VASP": -1.36}, "r²SCAN mean Bader charges, e": {"V": 1.49, "N": -1.49}, "r²SCAN chemical potentials, in eV from the pure elements'": {"V-rich": {"V": 0.0, "N": -2.71}, "N-rich": {"V": -2.71, "N": 0.0}}}, "sites": {"on the V site": {"solution energy, eV": {"against pure V": {"r²SCAN": 7.51, "PBEsol": 7.2, "RPBE": 7.04, "optB86b-vdW": 7.28, "r²SCAN in VASP": 7.56}, "V-rich": {"r²SCAN": 7.51, "PBEsol": 7.2, "RPBE": 7.04, "optB86b-vdW": 7.28, "r²SCAN in VASP": 7.56}, "N-rich": {"r²SCAN": 4.8, "PBEsol": 4.44, "RPBE": 5.09, "optB86b-vdW": 4.55, "r²SCAN in VASP": 4.84}}, "agreement": "r²SCAN, PBEsol, RPBE and optB86b-vdW put its value against pure V from 7.04 to 7.51 eV, a spread of 6% of r²SCAN's value.", "in r²SCAN": {"guest's nearest atoms' distances, Å": {"N": [2.17, 2.17, 2.17, 2.17, 2.17, 2.17], "V": [2.7, 2.7, 2.76, 2.76, 2.76, 2.76, 2.76, 2.76]}, "guest's Bader charge, e": 1.67, "guest's Bader volume, Å³": 11.6, "guest's moment, μB": 0.0, "relaxation volume, Å³": 8.1, "those distances in the perfect crystal, Å": {"N": [2.05, 2.05, 2.05, 2.05, 2.05, 2.05], "V": [2.63, 2.63]}, "guest's distance from the site, Å": 0.0, "largest move of a host atom, Å": 0.13, "strain energy of the fixed cell, eV": 0.07, "atoms around the guest (x y z from it, Å)": "N 1.42 -0.82 -1.42; N 1.42 -0.82 1.42; N -1.42 -0.82 -1.42; N -1.42 -0.82 1.42; N 0.00 1.65 -1.42; N 0.00 1.65 1.42; V 0.00 0.00 -2.70; V 0.00 0.00 2.70; V 1.37 -2.40 0.00; V 2.76 0.01 0.00; V -1.37 -2.40 0.00; V -2.76 0.01 0.00; V 1.39 2.39 0.00; V -1.39 2.39 0.00; N 0.00 -3.16 1.32; N 0.00 -3.16 -1.32; N 2.74 1.58 -1.32; N 2.74 1.58 1.32; N -2.74 1.58 -1.32; N -2.74 1.58 1.32"}}, "on the N site": {"solution energy, eV": {"against pure N": {"r²SCAN": 11.93, "PBEsol": 11.63, "RPBE": 10.56, "optB86b-vdW": 11.5, "r²SCAN in VASP": 11.99}, "V-rich": {"r²SCAN": 9.22, "PBEsol": 8.87, "RPBE": 8.62, "optB86b-vdW": 8.76, "r²SCAN in VASP": 9.27}, "N-rich": {"r²SCAN": 11.93, "PBEsol": 11.63, "RPBE": 10.56, "optB86b-vdW": 11.5, "r²SCAN in VASP": 11.99}}, "agreement": "r²SCAN, PBEsol, RPBE and optB86b-vdW put its value against pure N from 10.56 to 11.93 eV, a spread of 11% of r²SCAN's value.", "in r²SCAN": {"guest's nearest atoms' distances, Å": {"V": [2.3, 2.3, 2.3, 2.3, 2.3, 2.3], "N": [2.7, 2.7, 2.78, 2.78, 2.78, 2.78, 2.78, 2.78]}, "guest's Bader charge, e": -0.3, "guest's Bader volume, Å³": 15.6, "guest's moment, μB": 0.0, "relaxation volume, Å³": 20.4, "those distances in the perfect crystal, Å": {"V": [2.05, 2.05, 2.05, 2.05, 2.05, 2.05], "N": [2.63, 2.63]}, "guest's distance from the site, Å": 0.0, "largest move of a host atom, Å": 0.25, "strain energy of the fixed cell, eV": 0.43, "atoms around the guest (x y z from it, Å)": "V 0.00 -1.79 1.44; V 1.55 0.90 -1.44; V 1.55 0.90 1.44; V 0.00 -1.79 -1.44; V -1.55 0.90 1.44; V -1.55 0.90 -1.44; N 0.00 0.00 -2.70; N 0.00 0.00 2.70; N 1.37 -2.42 0.00; N 2.78 0.02 0.00; N -1.37 -2.42 0.00; N -2.78 0.02 0.00; N 1.41 2.39 0.00; N -1.41 2.39 0.00; V 2.74 -1.58 -1.32; V 2.74 -1.58 1.32; V -2.74 -1.58 1.32; V -2.74 -1.58 -1.32; V 0.00 3.16 -1.32; V 0.00 3.16 1.32"}}, "added, as an interstitial": {"solution energy, eV": {"r²SCAN": 15.97, "PBEsol": 15.49, "RPBE": 14.67, "optB86b-vdW": 15.33, "r²SCAN in VASP": 16.03}, "agreement": "r²SCAN, PBEsol, RPBE and optB86b-vdW put it from 14.67 to 15.97 eV, a spread of 8% of r²SCAN's value.", "in r²SCAN": {"form": "The guest is on a site of N, 0.06 Å from its centre. Empty or shared site: N (2.7 Å from the guest). An atom of N (2.8 Å from the guest) lies off the sites, 1.26 Å from an atom of N. An atom of N (2.8 Å from the guest) lies off the sites, 1.26 Å from an atom of N.", "guest's nearest atoms' distances, Å": {"V": [2.31, 2.31, 2.32, 2.32, 2.32, 2.32], "N": [2.71, 2.72, 2.72, 2.77, 2.77, 2.79, 2.79, 2.82, 2.82]}, "guest's Bader charge, e": -0.31, "guest's Bader volume, Å³": 15.7, "guest's moment, μB": 0.0, "relaxation volume, Å³": 32.1, "atoms around the guest (x y z from it, Å)": "V -1.41 0.91 1.59; V -1.41 0.91 -1.59; V 1.59 0.88 -1.44; V 1.59 0.88 1.44; V 0.06 -1.83 -1.43; V 0.06 -1.83 1.43; N -1.34 2.35 0.00; N 0.07 0.00 -2.72; N 0.07 0.00 2.72; N -2.70 -0.03 -0.63; N -2.70 -0.03 0.63; N -1.33 -2.45 0.00; N 1.46 2.38 0.00; N 2.82 0.01 0.00; N 1.43 -2.43 0.00; V 0.06 3.15 -1.32; V 0.06 3.15 1.32; V 2.79 -1.59 -1.32; V 2.79 -1.59 1.32; V -2.68 -1.68 -1.43; V -2.68 -1.68 1.43", "strain energy of the fixed cell, eV": 1.06}}}, "compared": {"V-rich": {"lowest of these sites": {"r²SCAN": "V site", "PBEsol": "V site", "RPBE": "V site", "optB86b-vdW": "V site", "r²SCAN in VASP": "V site"}, "each route's highest saddle over the guest on its lowest site, eV": {"as an interstitial": {"r²SCAN": 10.91, "PBEsol": 11.13, "RPBE": 10.29, "optB86b-vdW": 10.66, "r²SCAN in VASP": 10.93}, "by V vacancies": {"r²SCAN": 6.85, "PBEsol": 7.2, "RPBE": 6.18, "optB86b-vdW": 6.97, "r²SCAN in VASP": 6.86}, "by N vacancies": {"r²SCAN": 6.34, "PBEsol": 6.25, "RPBE": 5.79, "optB86b-vdW": 5.98, "r²SCAN in VASP": 6.34}}, "lowest of these routes": {"r²SCAN": "by N vacancies", "PBEsol": "by N vacancies", "RPBE": "by N vacancies", "optB86b-vdW": "by N vacancies", "r²SCAN in VASP": "by N vacancies"}}, "N-rich": {"lowest of these sites": {"r²SCAN": "V site", "PBEsol": "V site", "RPBE": "V site", "optB86b-vdW": "V site", "r²SCAN in VASP": "V site"}, "each route's highest saddle over the guest on its lowest site, eV": {"as an interstitial": {"r²SCAN": 13.62, "PBEsol": 13.88, "RPBE": 12.24, "optB86b-vdW": 13.4, "r²SCAN in VASP": 13.65}, "by V vacancies": {"r²SCAN": 4.14, "PBEsol": 4.44, "RPBE": 4.24, "optB86b-vdW": 4.24, "r²SCAN in VASP": 4.14}, "by N vacancies": {"r²SCAN": 14.47, "PBEsol": 14.52, "RPBE": 11.63, "optB86b-vdW": 14.19, "r²SCAN in VASP": 14.51}}, "lowest of these routes": {"r²SCAN": "by V vacancies", "PBEsol": "by V vacancies", "RPBE": "by V vacancies", "optB86b-vdW": "by V vacancies", "r²SCAN in VASP": "by V vacancies"}}}, "notes_on_the_results": {"doubts": ["The route by V vacancies has doubts, which its own record lists.", "The route by N vacancies has doubts, which its own record lists."]}, "run_times": ["r²SCAN relaxation of the perfect supercell, in our DFT code (128 atoms): 50 s on 16 vCPUs (AMD EPYC).", "r²SCAN single points at the full cutoff, on the fine mesh with a search for lower electronic states, and on the coarse mesh, in our DFT code (128 atoms): 379 s on 32 vCPUs (AMD EPYC).", "single points in PBEsol, RPBE, optB86b-vdW, in our DFT code (128 atoms): 97 s on 8 vCPUs (AMD EPYC).", "relaxations of a reference crystal or molecule in each functional, in our DFT code, 8 runs (1 to 6 atoms): 8 to 54 s each on 8 vCPUs (AMD EPYC).", "a search for single sites' forms with the learned potential PET-OMat-S 1.0, which only proposes structures, 2 runs (128 atoms): 49 s each on 4 vCPUs (Intel Xeon).", "r²SCAN relaxations of one site, in our DFT code, 2 runs (128 atoms): 87 to 109 s each on 8 vCPUs (AMD EPYC 9755).", "r²SCAN single points at the full cutoff, on the fine mesh with a search for lower electronic states, and on the coarse mesh, in our DFT code, 5 runs (128 to 129 atoms): 32 to 39 s each on one H100.", "single points in PBEsol, RPBE, optB86b-vdW, in our DFT code, 3 runs (128 to 129 atoms): 12 to 21 s each on one H100.", "a search for forms and paths with the learned potential PET-OMat-S 1.0, which only proposes structures (129 atoms): 2,440 s on 8 vCPUs (Intel Xeon).", "a stretch of the search for the lowest path, which is many r²SCAN relaxations and elastic bands, in our DFT code (129 atoms): 1,154 s on one H100."]}